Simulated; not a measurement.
{"formula": "Sr3InRhO6", "space_group": "R-3c", "property": "lattice thermal conductivity", "of": {"temperature_K": 300}, "method": {"name": "the phonons' Boltzmann equation with three-phonon, four-phonon and isotope scattering, and wave-like tunnelling between branches, on forces from r²SCAN", "program": "The DFT code, phono3py 4.13 and FourPhonon 1.3, with our own scripts for the force constants", "known_error": "In our test of r²SCAN near 300 K on 44 crystals that are bonded in three dimensions, it lay typically 13% above single crystals' measured values and 50% above polycrystals', and one in ten was off by a factor of 2."}, "notes": ["The crystal is taken as perfectly ordered, and any mixing of its elements on one kind of site, as in a solid solution, would usually lower the conductivity, and greatly if their masses differ widely.", "The conductivity is a mean over directions, for the perfect lattice as it is at 0 K, whether or not that survives to this temperature.", "The force constants were fitted to the forces in 64 randomly displaced supercells, with Born charges found by perturbation theory with r²SCAN.", "The strongest bonds set the cubic forces' share, which says little of a loosely held atom.", "The carriers' medians are weighted by the heat that each mode carries, and that of the free path needn't be the product of the other two. These medians follow whichever modes still carry the heat, so more scattering can raise them.", "Branches are counted from the lowest at each wavevector.", "The phonons' mesh has 375 wavevectors, and a listed mode's share of the heat is that of all its equivalent wavevectors together. The modes nearest Γ also stand for the longer waves that the mesh misses, so their shares, and those of the lowest frequencies, depend on the mesh.", "Tunnelling between branches is in the conductivity, and is left out of the shares of the heat and of the medians.", "The grains' walls are taken to scatter every phonon. The values by axis within one grain have the bulk crystal's tunnelling.", "Wavevectors q are in the reciprocal axes of the conventional cell.", "The remaining notes are on the crystal's structure and ground state.", "The gap of an oxide of Zn, Cd, In or tetravalent Sn in r²SCAN is often half the real one."], "values": {"conductivity_W_per_m_K": 5.6, "conductivity_by_axis_W_per_m_K": {"a": 4.5, "b": 4.5, "c": 7.8}, "isotopically_pure_conductivity_W_per_m_K": 5.6, "conductivity_in_100_nm_grains_W_per_m_K": 4.0, "conductivity_by_axis_within_one_100_nm_grain_W_per_m_K": {"a": 3.1, "b": 3.1, "c": 5.8}, "frequency_below_which_heat_is_carried_in_100_nm_grains_cm-1": {"50%": 85, "90%": 243}, "percent_of_heat_by_the_lowest_three_branches_in_100_nm_grains": 57, "lattice_thermal_diffusivity_mm2_per_s": 2.3, "isochoric_heat_capacity_MJ_per_m3_K": 2.48, "heat_carriers": {"median_free_path_nm": 29, "median_speed_km_per_s": 3.0, "median_lifetime_ps": 8.1, "percent_of_heat_capacity_that_carries_half_the_heat": 0.96}, "frequency_below_which_heat_is_carried_cm-1": {"50%": 68, "90%": 188}, "percent_of_heat_by_frequency_cm-1": {"0 to 50": 36, "50 to 100": 35, "100 to 150": 14, "150 to 200": 5, "200 to 250": 3, "250 to 300": 2, "over 300": 3}, "percent_of_heat_by_branch": {"1": 20, "2": 23, "3": 25, "4": 4, "5": 2, "6": 1, "7 to 66": 25}, "modes_that_carry_the_most_heat": [{"branch": 3, "at": "q = (1/5, 0, 0)", "equivalent_wavevectors": 6, "frequency_cm-1": 45, "speed_km_per_s": 5.5, "lifetime_ps": 25, "percent_of_heat": 6.2}, {"branch": 3, "at": "q = (0, 0, 1/5)", "equivalent_wavevectors": 2, "frequency_cm-1": 37, "speed_km_per_s": 6.2, "lifetime_ps": 54, "percent_of_heat": 4.1}, {"branch": 2, "at": "q = (1/5, 0, 0)", "equivalent_wavevectors": 6, "frequency_cm-1": 25, "speed_km_per_s": 3.1, "lifetime_ps": 44, "percent_of_heat": 3.6}, {"branch": 1, "at": "q = (1/5, 0, 0)", "equivalent_wavevectors": 6, "frequency_cm-1": 24, "speed_km_per_s": 3.0, "lifetime_ps": 36, "percent_of_heat": 2.7}, {"branch": 2, "at": "q = (1/5, 0, 1/5)", "equivalent_wavevectors": 6, "frequency_cm-1": 33, "speed_km_per_s": 3.4, "lifetime_ps": 35, "percent_of_heat": 2.6}, {"branch": 3, "at": "q = (1/5, 0, 1/5)", "equivalent_wavevectors": 6, "frequency_cm-1": 57, "speed_km_per_s": 5.5, "lifetime_ps": 13, "percent_of_heat": 2.6}, {"branch": 2, "at": "q = (0, 1/5, 1/5)", "equivalent_wavevectors": 6, "frequency_cm-1": 34, "speed_km_per_s": 3.4, "lifetime_ps": 34, "percent_of_heat": 2.6}, {"branch": 3, "at": "q = (0, 1/5, 1/5)", "equivalent_wavevectors": 6, "frequency_cm-1": 54, "speed_km_per_s": 5.3, "lifetime_ps": 14, "percent_of_heat": 2.6}], "heat_capacity_weighted_anharmonic_linewidth_percent_of_frequency": 1.9, "cubic_forces_at_classical_thermal_displacements_percent_of_harmonic": 15, "four_phonon_percent_of_heat_carrying_phonons_scattering": 4, "tunnelling_percent_of_conductivity": 8}, "structure": {"cell": {"a": 9.631, "c": 11.425}, "sites": [["Sr", "18e", 0.3694, 0, 0.25], ["In", "6a", 0, 0, 0.25], ["Rh", "6b", 0, 0, 0], ["O", "36f", 0.0206, 0.1748, 0.385]], "relaxed_in": "r²SCAN", "starting_structure": "a calculated one from the Materials Project"}, "ground_state": {"method": "r²SCAN", "program": "dft", "energy_above_hull_meV_per_atom": 0, "magnetic_order": "none"}, "notes_on_the_results": {"notes": ["The conductivity would be 4% higher without four-phonon scattering, and unchanged in the relaxation-time approximation.", "Our own correction for the longest sound waves, which phono3py's mesh samples poorly, gives 12% of the conductivity.", "Tunnelling isn't calculated again for the mean values without four-phonon scattering, with one isotope of each element and in grains, but is held at 0.43 W/(m K).", "By the fitted force constants, the lowest optical mode at Γ is 103 cm⁻¹, moving the atoms mostly perpendicular to c, with 55% of its kinetic energy on In and 37% on Sr; and the lowest mode of the waves that double the cell, at q = (1/2, 0, 1/2), is 69 cm⁻¹, moving the atoms mostly perpendicular to c, with 46% of its kinetic energy on Sr, 27% on In, 15% on O and 12% on Rh.", "A separate calculation of its harmonic spectrum, by frozen waves, found no imaginary mode at its own wavevectors."]}, "run_times": {"this_property": ["Drawing of randomly displaced supercells: 3 s on 4 vCPUs (AMD EPYC).", "r²SCAN single point, 56 runs: from 11 s (110 atoms, 2 k-points) to 64 s (110 atoms, 2×2×2 k-mesh) on 16 vCPUs (AMD EPYC), summing to 18 min.", "r²SCAN single point, 12 runs (66 atoms, 4 k-points): 24 to 35 s each on 4 vCPUs (AMD EPYC), summing to 6.1 min.", "r²SCAN DFPT permittivity and Born charges with their ground state (22 atoms, 54 k-points, further k-points of its own for the field's response): 24 s on 16 vCPUs (AMD EPYC).", "phono3py and FourPhonon, phonon Boltzmann transport with three-phonon scattering and randomly sampled four-phonon processes, after a fit of force constants to given forces (22 atoms, 375 three-phonon q-points): 4.9 min on 16 vCPUs (Intel Xeon).", "Together these used 6.6 vCPU-hours."]}}